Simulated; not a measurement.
{"formula": "TlS", "space_group": "I4/mcm", "property": "surface energy and band edges", "of": {"face": "(3 0 1)", "termination": "S, with 2 Tl at 0.66 Å beneath it as cut"}, "method": {"name": "r²SCAN+rVV10 on a slab, with HSE06 for the band edges that are marked so", "program": "dft", "known_error": "In our tests on ten faces, ionisation energies were on average 0.4 eV off in HSE06 and 0.8 in r²SCAN, and up to 1.1 and 1.7 too low (MgO), and seven faces' affinities 0.3 and 0.4 eV off on average, and up to 0.9 and 1.2; the surface energy is untested."}, "notes": ["The cut isn't flat, but goes round some atoms.", "The slab is bare and stoichiometric. A learned potential (PET-OMat) chose its cut and starting positions, from which r²SCAN+rVV10 relaxed it, with its middle held. A reconstruction may have been missed.", "The remaining notes are on the crystal's structure and ground state.", "Without spin–orbit coupling, a narrow gap in r²SCAN+rVV10 of a compound of Sb, Te, Hg or Tl can be too wide as well as too narrow."], "caution": "Some of these results are doubtful; see the notes after them.", "values": {"surface_energy_J_per_m2": 0.41, "ionisation_energy_eV": 4.82, "electron_affinity_eV": 4.22, "ionisation_energy_hse06_eV": 5.0, "electron_affinity_hse06_eV": 3.93, "gap_at_face_eV": 0.6, "tensile_surface_stress_averaged_over_directions_N_per_m": 0.1, "outer_atoms_move_out_from_slab_middle_A": {"S": 0.0}}, "structure": {"cell": {"a": 7.761, "c": 6.855}, "sites": [["Tl", "4a", 0, 0, 0.25], ["Tl", "4b", 0, 0.5, 0.25], ["S", "8h", 0.1745, 0.6745, 0]], "relaxed_in": "r²SCAN+rVV10", "starting_structure": "a measured one from the Crystallography Open Database", "slab": {"atoms": 64, "thickness_A": 19.4, "surface_cell": {"a": 7.76, "b": 11.66, "gamma": 109.4}}}, "ground_state": {"method": "r²SCAN+rVV10", "program": "dft", "energy_above_hull_meV_per_atom": 0, "magnetic_order": "none"}, "notes_on_the_results": {"notes": ["Relaxing moves Tl atoms by up to 2.9 Å, so the values are of a face that has rearranged, and may no longer end as it was cut.", "The cut breaks 16.4 Tl–S (2.57 to 3.34 Å) bonds per nm², besides 1.2 Tl–Tl (3.43 Å) contacts, for the two new faces together.", "The values leave out spin–orbit coupling, which takes the crystal's gap from 0.60 to 0.58 eV, and can move both band edges."]}, "run_times": {"this_property": ["The learned potential PET-OMat, first guess at the structure, which DFT may not use (8 atoms): 9 s on 4 vCPUs (AMD EPYC).", "The learned potential PET-OMat, screening and relaxations of candidate slabs, 3 runs (at most 128 atoms): from 63 s (1 face) to 6.8 min (13 faces) on 16 vCPUs (AMD EPYC), summing to 11 min.", "r²SCAN+rVV10 relaxation in a fixed cell, 6 runs (cell with vacuum): from 15 s (24 atoms, 12 k-points, 5 steps) to 48 s (64 atoms, 6 k-points, 6 steps) on 16 vCPUs (AMD EPYC), summing to 3.2 min.", "r²SCAN+rVV10 single point, 9 runs: from 10 s (16 atoms, 105 k-points) to 1.8 min (64 atoms, 12 k-points, cell with vacuum) on 16 vCPUs, summing to 4.1 min.", "r²SCAN+rVV10 single point, 3 runs: from 16 s (8 atoms, 180 k-points) to 23 s (24 atoms, 9 k-points, cell with vacuum) on 4 vCPUs (AMD EPYC), summing to 55 s.", "r²SCAN+rVV10 single point with band energies, 3 runs (cell with vacuum): from 20 s (40 atoms, 20 k-points, bands at 16 k-points) to 68 s (64 atoms, 12 k-points, bands at 17 k-points) on 16 vCPUs (AMD EPYC), summing to 2.1 min.", "r²SCAN+rVV10 single point with band energies (8 atoms, 5×5×5 k-mesh, bands at 1 k-point): 7 s on 4 vCPUs (AMD EPYC).", "HSE06 single point with band energies (8 atoms, 5×5×5 k-mesh, bands at 5 k-points): 18 s on 16 vCPUs (AMD EPYC).", "HSE06 single point, 3 runs (cell with vacuum): from 43 s (24 atoms, 9 k-points) to 2.2 min (40 atoms, 6 k-points) on 16 vCPUs (AMD EPYC), summing to 4.9 min.", "Together these used 6.9 vCPU-hours.", "These runs were for 3 cuts of its faces together."]}}